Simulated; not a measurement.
{"formula": "CaIn2SnCl6", "space_group": "R3", "property": "orbital make-up of the electronic states", "method": {"name": "r²SCAN+rVV10, with Löwdin's projections of the states", "program": "our DFT code", "known_error": "In our tests on 61 crystals, our DFT code and VASP agreed within 0.05 eV on a centre and 1 point on a share nine times in ten, but another choice of orbitals often changes a share by 10 to 60% of itself, and typically moves a centre by 0.1 eV, or by 0.3 for an early metal's d and 0.7 for a metal's p."}, "notes": ["Our DFT code projects the states on free atoms' orbitals, made orthogonal by Löwdin's method, and our own script averages over energy, so counts and shares are approximate.", "A shell's centre is the mean energy of the middle 80% of its filled states, over all its element's atoms, and its marks are the means around their 10% and 90% points. Its count includes its share of the bonds, so a formally empty shell has one too.", "Energies are from the valence-band top, and states are counted down to −17 eV. A shell may have gaps between its marks, so its centre is a mean and needn't be a level. Weight in a distant band can pull a mark far out, and the centre too.", "The shares of the highest filled and the lowest empty state are means over any states that are degenerate with them. Those within 0.3 eV can differ, since a flatter band nearby can outweigh that state.", "The rest of the states lies in shells that aren't named, such as most elements' outer s, or in no orbital, as between the atoms. Most metals' empty p shells aren't projected on, so their neighbours' counts and shares take in part of that weight.", "The empty d shell of Ca is projected on for the shares, and not for the counts.", "The d shell of Ca is wide enough to take in part of the neighbours' states, so its weight in the filled states can be too high.", "These states are calculated without spin–orbit coupling, which would split In 5p and Sn 5p.", "The remaining notes are on the crystal's structure and ground state.", "The gap of a halide in r²SCAN+rVV10 is typically 25 to 35% too narrow, by our tests."], "values": {"filled_shells": {"In 5s": {"electrons_per_atom": 1.9, "centre_eV": -1.92, "lower_mark_eV": -4.4, "upper_mark_eV": -0.2}, "In 5p": {"electrons_per_atom": 0.8, "centre_eV": null, "lower_mark_eV": null, "upper_mark_eV": -1.3}, "Sn 5s": {"electrons_per_atom": 1.9, "centre_eV": -4.56, "lower_mark_eV": -7.4, "upper_mark_eV": -0.4}, "Sn 5p": {"electrons_per_atom": 1.3, "centre_eV": null, "lower_mark_eV": null, "upper_mark_eV": -2.6}, "Cl 3p": {"electrons_per_atom": 5.5, "centre_eV": -2.66, "lower_mark_eV": -4.1, "upper_mark_eV": -1.3}}, "shares_within_0.3_eV_of_the_valence_band_top_percent": {"Cl 3p": 47, "In 5s": 40, "Sn 5s": 8, "In 5p": 2, "Ca 3d": 1, "the rest": 1}, "shares_within_0.3_eV_of_the_conduction_band_bottom_percent": {"Sn 5p": 42, "In 5p": 31, "Cl 3p": 10, "Ca 3d": 3, "In 5s": 2, "Sn 5s": 1, "the rest": 11}, "shares_of_the_highest_filled_state_percent": {"Cl 3p": 51, "In 5s": 38, "Sn 5s": 10, "In 5p": 1, "the rest": 1}, "shares_of_the_lowest_empty_state_percent": {"Sn 5p": 43, "In 5p": 29, "Cl 3p": 10, "In 5s": 4, "Sn 5s": 2, "the rest": 13}}, "structure": {"cell": {"a": 7.736, "c": 17.038}, "sites": [["Ca", "3a", 0, 0, 0], ["In", "3a", 0, 0, 0.2366], ["In", "3a", 0, 0, 0.7373], ["Sn", "3a", 0, 0, 0.4959], ["Cl", "9b", 0.0222, 0.5907, 0.2631], ["Cl", "9b", 0.0521, 0.4234, 0.7716]], "relaxed_in": "r²SCAN+rVV10", "starting_structure": "a calculated one from the Alexandria database"}, "ground_state": {"method": "r²SCAN+rVV10", "program": "our DFT code", "energy_above_hull_meV_per_atom": 73, "magnetic_order": "none"}, "notes_on_the_results": {"notes": ["Part of In 5p lies far down, among the s bands, which pull its lower mark down to −14.9 eV, and can pull its centre too, which comes out at −4.85 eV, so neither is given as a value.", "Part of Sn 5p lies far down, among the s bands, which pull its lower mark down to −14.9 eV, and can pull its centre too, which comes out at −5.27 eV, so neither is given as a value."]}, "run_times": {"this_property": ["Our DFT code, r²SCAN+rVV10 single point with density of states, 2 runs (10 atoms, 4×4×4 k-mesh, 9×9×9 k-mesh for the density of states): 34 to 40 s each on 16 vCPUs (Intel Xeon).", "Of these, the runs added for the analysis of the shells (methods run: r²SCAN+rVV10) used 11 vCPU-minutes.", "Of these, the runs added for the analysis of the band edges (methods run: r²SCAN+rVV10) used 9.1 vCPU-minutes.", "A calculation may also rest on runs that weren't added for it."]}}